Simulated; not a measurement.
{"material": "amorphous Ga₀.₇Zr₀.₃O₁.₆₅ on 4H-SiC", "family": "amorphous insulators on GaN and silicon carbide", "design": {"channel": "4H-SiC", "host": "Ga", "guest": "Zr", "share": 0.3, "nitrogen": 0}, "what": "one periodic stack of amorphous Ga₀.₇Zr₀.₃O₁.₆₅ and 4H-SiC(0001), with two interfaces", "formula": "Ga28Zr12C120H24O78Si120", "method": "Quenched from the melt with the learned potential PET-MAD, and partly relaxed in r²SCAN with the channel's inner planes held. The barriers use this stack's line-up, HSE06 edges for the channel, and dielectric-dependent PBE0 edges for the vibrating glass. The channel is two mirrored halves, whose backs are capped with hydrogen and face each other across a gap.", "check_against_measurements": {"summary": "Barriers for holes were compared with 18 photoemission values from three groups, mostly of simple oxides on GaN. A change of insulator within one group's values was 0.63 eV off, against 1.03 eV for predicting no change, but among the metal oxides alone it was hardly better than predicting no change. Barriers for electrons failed the same check (1.6 eV off, no better than no change), and oxynitrides, the interface's own dipole and the other properties are unchecked.", "properties": {"barrier for holes": {"bar": "missed, with an error in a change of 0.63 eV, where 0.5 was allowed and predicting no change gives 1.03", "least_change_taken_as_resolved": "0.65 eV"}}, "failed": {"barrier for electrons": "an error in a change of 1.63 eV, against a bar of 0.50 and 1.60 for predicting no change"}}, "known_limit": "Against 12 measured cases on GaN and SiC, ten of this method's conduction edges were within about 0.8 eV, as often high as low. MgO's was about 3 eV too low, and that of an oxide of Al and Ti 1.5 eV too high. So a change in the barrier for electrons between insulators was no better than predicting none.", "caveats": ["By our own rule, a cell is partly crystallised if its cations' strongest Bragg peak is over half a perfect crystal's. Glassy ones have 0.15 to 0.4 of it, and some lie between.", "The hybrid's gaps of these glasses can miss those of real films by about 2 eV either way. Silica's is 9.9 eV against a measured 8.9 (Afanas'ev and Stesmans, 2000), and MgO's barriers on GaN are 2.3 eV for holes and 0.1 for electrons, against a measured 1.2 and 2.8 (Supardan and colleagues, 2019)."], "quench_ps": 13.8, "partly_crystallised": false, "strongest_bragg_peak_of_the_cations": 0.274, "barriers_ev": {"electrons": -0.267, "holes": 2.431}, "r2scan_gap_at_one_k_point_ev": 2.658, "largest_force_left_ev_angstrom": 0.045, "structure_from_learned_potential": {"lattice_angstrom": [[9.228, 5.328, 0.0], [-9.228, 5.328, 0.0], [0.0, 0.0, 44.927]], "sites_fractional": [["Si", 0.0011, 0.4997, 0.6093], ["Si", 0.1616, 0.829, 0.611], ["Si", 0.9997, 0.9991, 0.611], ["Si", 0.1632, 0.3319, 0.6097], ["Si", 0.3348, 0.6676, 0.6087], ["Si", 0.3304, 0.1675, 0.6104], ["Si", 0.5, 0.4971, 0.6104], ["Si", 0.6616, 0.8271, 0.6108], ["Si", 0.5028, 0.9962, 0.6095], ["Si", 0.6598, 0.3278, 0.6103], ["Si", 0.8309, 0.666, 0.6107], ["Si", 0.8345, 0.1706, 0.6099], ["C", 0.1667, 0.6671, 0.5956], ["C", 0.332, 0.998, 0.598], ["C", 0.1639, 0.1653, 0.5959], ["C", 0.3328, 0.4984, 0.5967], ["C", 0.5003, 0.8311, 0.5948], ["C", 0.4971, 0.3311, 0.5956], ["C", 0.6653, 0.6643, 0.5959], ["C", 0.831, 0.9985, 0.5979], ["C", 0.666, 0.1656, 0.5955], ["C", 0.8307, 0.4976, 0.5974], ["C", 0.9984, 0.8323, 0.5964], ["C", 0.9997, 0.3339, 0.595], ["Si", 0.1666, 0.667, 0.5538], ["Si", 0.3329, 0.9996, 0.5548], ["Si", 0.1661, 0.1663, 0.5541], ["Si", 0.3333, 0.4996, 0.5542], ["Si", 0.5004, 0.833, 0.5535], ["Si", 0.4994, 0.333, 0.5539], ["Si", 0.6664, 0.6663, 0.5541], ["Si", 0.8328, 0.9995, 0.5548], ["Si", 0.6666, 0.1666, 0.5539], ["Si", 0.8325, 0.4995, 0.5545], ["Si", 0.9997, 0.8333, 0.5543], ["Si", 1.0, 0.3334, 0.5536], ["C", 0.1667, 0.5, 0.54], ["C", 0.3333, 0.8333, 0.54], ["C", 0.1667, 1.0, 0.54], ["C", 0.3333, 0.3333, 0.54], ["C", 0.5, 0.6667, 0.54], ["C", 0.5, 0.1667, 0.54], ["C", 0.6667, 0.5, 0.54], ["C", 0.8333, 0.8333, 0.54], ["C", 0.6667, 1.0, 0.54], ["C", 0.8333, 0.3333, 0.54], ["C", 0.0, 0.6667, 0.54], ["C", 0.0, 0.1667, 0.54], ["Si", 0.1667, 0.5, 0.4979], ["Si", 0.3333, 0.8333, 0.4979], ["Si", 0.1667, 1.0, 0.4979], ["Si", 0.3333, 0.3333, 0.4979], ["Si", 0.5, 0.6667, 0.4979], ["Si", 0.5, 0.1667, 0.4979], ["Si", 0.6667, 0.5, 0.4979], ["Si", 0.8333, 0.8333, 0.4979], ["Si", 0.6667, 1.0, 0.4979], ["Si", 0.8333, 0.3333, 0.4979], ["Si", 0.0, 0.6667, 0.4979], ["Si", 0.0, 0.1667, 0.4979], ["C", 0.1667, 0.6667, 0.4838], ["C", 0.3333, 0.0, 0.4838], ["C", 0.1667, 0.1667, 0.4838], ["C", 0.3333, 0.5, 0.4838], ["C", 0.5, 0.8333, 0.4838], ["C", 0.5, 0.3333, 0.4838], ["C", 0.6667, 0.6667, 0.4838], ["C", 0.8333, 0.0, 0.4838], ["C", 0.6667, 0.1667, 0.4838], ["C", 0.8333, 0.5, 0.4838], ["C", 0.0, 0.8333, 0.4838], ["C", 0.0, 0.3333, 0.4838], ["Si", 0.1667, 0.6667, 0.4418], ["Si", 0.3333, 0.0, 0.4418], ["Si", 0.1667, 0.1667, 0.4418], ["Si", 0.3333, 0.5, 0.4418], ["Si", 0.5, 0.8333, 0.4418], ["Si", 0.5, 0.3333, 0.4418], ["Si", 0.6667, 0.6667, 0.4418], ["Si", 0.8333, 0.0, 0.4418], ["Si", 0.6667, 0.1667, 0.4418], ["Si", 0.8333, 0.5, 0.4418], ["Si", 0.0, 0.8333, 0.4418], ["Si", 0.0, 0.3333, 0.4418], ["C", 1.0, 0.5, 0.4279], ["C", 0.1667, 0.8333, 0.4279], ["C", 0.0, 0.0, 0.4279], ["C", 0.1667, 0.3333, 0.4279], ["C", 0.3333, 0.6667, 0.4279], ["C", 0.3333, 0.1667, 0.4279], ["C", 0.5, 0.5, 0.4279], ["C", 0.6667, 0.8333, 0.4279], ["C", 0.5, 1.0, 0.4279], ["C", 0.6667, 0.3333, 0.4279], ["C", 0.8333, 0.6667, 0.4279], ["C", 0.8333, 0.1667, 0.4279], ["Si", 1.0, 0.5, 0.3858], ["Si", 0.1667, 0.8333, 0.3858], ["Si", 0.0, 0.0, 0.3858], ["Si", 0.1667, 0.3333, 0.3858], ["Si", 0.3333, 0.6667, 0.3858], ["Si", 0.3333, 0.1667, 0.3858], ["Si", 0.5, 0.5, 0.3858], ["Si", 0.6667, 0.8333, 0.3858], ["Si", 0.5, 1.0, 0.3858], ["Si", 0.6667, 0.3333, 0.3858], ["Si", 0.8333, 0.6667, 0.3858], ["Si", 0.8333, 0.1667, 0.3858], ["C", 0.1667, 0.6667, 0.3718], ["C", 0.3333, 0.0, 0.3718], ["C", 0.1667, 0.1667, 0.3718], ["C", 0.3333, 0.5, 0.3718], ["C", 0.5, 0.8333, 0.3718], ["C", 0.5, 0.3333, 0.3718], ["C", 0.6667, 0.6667, 0.3718], ["C", 0.8333, 0.0, 0.3718], ["C", 0.6667, 0.1667, 0.3718], ["C", 0.8333, 0.5, 0.3718], ["C", 0.0, 0.8333, 0.3718], ["C", 0.0, 0.3333, 0.3718], ["H", 0.1667, 0.6667, 0.3479], ["H", 0.3333, 0.0, 0.3479], ["H", 0.1667, 0.1667, 0.3479], ["H", 0.3333, 0.5, 0.3479], ["H", 0.5, 0.8333, 0.3479], ["H", 0.5, 0.3333, 0.3479], ["H", 0.6667, 0.6667, 0.3479], ["H", 0.8333, 0.0, 0.3479], ["H", 0.6667, 0.1667, 0.3479], ["H", 0.8333, 0.5, 0.3479], ["H", 0.0, 0.8333, 0.3479], ["H", 0.0, 0.3333, 0.3479], ["Si", 0.9996, 0.503, 0.0014], ["Si", 0.172, 0.8411, 0.9979], ["Si", 0.0017, 0.0066, 0.9988], ["Si", 0.1683, 0.3376, 0.0002], ["Si", 0.329, 0.6671, 0.9975], ["Si", 0.3332, 0.168, 0.0024], ["Si", 0.4996, 0.5055, 0.9999], ["Si", 0.6662, 0.84, 0.9973], ["Si", 0.502, 0.0036, 0.0018], ["Si", 0.6661, 0.3369, 0.0023], ["Si", 0.8346, 0.6707, 0.9984], ["Si", 0.8338, 0.1687, 0.9988], ["C", 0.1665, 0.6713, 0.013], ["C", 0.3344, 0.0023, 0.0149], ["C", 0.1677, 0.1704, 0.0143], ["C", 0.3334, 0.5048, 0.0136], ["C", 0.4972, 0.8331, 0.0129], ["C", 0.4996, 0.3374, 0.0148], ["C", 0.6682, 0.6727, 0.0123], ["C", 0.8333, 0.003, 0.0133], ["C", 0.6693, 0.1705, 0.0142], ["C", 0.8334, 0.5038, 0.0144], ["C", 0.0025, 0.8379, 0.0119], ["C", 0.9995, 0.3354, 0.0138], ["Si", 0.1671, 0.6681, 0.0555], ["Si", 0.3329, 0.9997, 0.0565], ["Si", 0.1664, 0.1672, 0.0562], ["Si", 0.3334, 0.5013, 0.0557], ["Si", 0.4993, 0.8324, 0.0554], ["Si", 0.4998, 0.3342, 0.0566], ["Si", 0.6672, 0.6684, 0.0551], ["Si", 0.8332, 0.0002, 0.0554], ["Si", 0.6677, 0.1672, 0.0563], ["Si", 0.8335, 0.5009, 0.0563], ["Si", 0.0005, 0.8341, 0.055], ["Si", 0.9996, 0.3331, 0.056], ["C", 0.1667, 0.5, 0.0699], ["C", 0.3333, 0.8333, 0.0699], ["C", 0.1667, 1.0, 0.0699], ["C", 0.3333, 0.3333, 0.0699], ["C", 0.5, 0.6667, 0.0699], ["C", 0.5, 0.1667, 0.0699], ["C", 0.6667, 0.5, 0.0699], ["C", 0.8333, 0.8333, 0.0699], ["C", 0.6667, 1.0, 0.0699], ["C", 0.8333, 0.3333, 0.0699], ["C", 0.0, 0.6667, 0.0699], ["C", 0.0, 0.1667, 0.0699], ["Si", 0.1667, 0.5, 0.1121], ["Si", 0.3333, 0.8333, 0.1121], ["Si", 0.1667, 1.0, 0.1121], ["Si", 0.3333, 0.3333, 0.1121], ["Si", 0.5, 0.6667, 0.1121], ["Si", 0.5, 0.1667, 0.1121], ["Si", 0.6667, 0.5, 0.1121], ["Si", 0.8333, 0.8333, 0.1121], ["Si", 0.6667, 1.0, 0.1121], ["Si", 0.8333, 0.3333, 0.1121], ["Si", 0.0, 0.6667, 0.1121], ["Si", 0.0, 0.1667, 0.1121], ["C", 0.1667, 0.6667, 0.1261], ["C", 0.3333, 0.0, 0.1261], ["C", 0.1667, 0.1667, 0.1261], ["C", 0.3333, 0.5, 0.1261], ["C", 0.5, 0.8333, 0.1261], ["C", 0.5, 0.3333, 0.1261], ["C", 0.6667, 0.6667, 0.1261], ["C", 0.8333, 0.0, 0.1261], ["C", 0.6667, 0.1667, 0.1261], ["C", 0.8333, 0.5, 0.1261], ["C", 0.0, 0.8333, 0.1261], ["C", 0.0, 0.3333, 0.1261], ["Si", 0.1667, 0.6667, 0.1681], ["Si", 0.3333, 0.0, 0.1681], ["Si", 0.1667, 0.1667, 0.1681], ["Si", 0.3333, 0.5, 0.1681], ["Si", 0.5, 0.8333, 0.1681], ["Si", 0.5, 0.3333, 0.1681], ["Si", 0.6667, 0.6667, 0.1681], ["Si", 0.8333, 0.0, 0.1681], ["Si", 0.6667, 0.1667, 0.1681], ["Si", 0.8333, 0.5, 0.1681], ["Si", 0.0, 0.8333, 0.1681], ["Si", 0.0, 0.3333, 0.1681], ["C", 1.0, 0.5, 0.182], ["C", 0.1667, 0.8333, 0.182], ["C", 0.0, 0.0, 0.182], ["C", 0.1667, 0.3333, 0.182], ["C", 0.3333, 0.6667, 0.182], ["C", 0.3333, 0.1667, 0.182], ["C", 0.5, 0.5, 0.182], ["C", 0.6667, 0.8333, 0.182], ["C", 0.5, 1.0, 0.182], ["C", 0.6667, 0.3333, 0.182], ["C", 0.8333, 0.6667, 0.182], ["C", 0.8333, 0.1667, 0.182], ["Si", 1.0, 0.5, 0.2242], ["Si", 0.1667, 0.8333, 0.2242], ["Si", 0.0, 0.0, 0.2242], ["Si", 0.1667, 0.3333, 0.2242], ["Si", 0.3333, 0.6667, 0.2242], ["Si", 0.3333, 0.1667, 0.2242], ["Si", 0.5, 0.5, 0.2242], ["Si", 0.6667, 0.8333, 0.2242], ["Si", 0.5, 1.0, 0.2242], ["Si", 0.6667, 0.3333, 0.2242], ["Si", 0.8333, 0.6667, 0.2242], ["Si", 0.8333, 0.1667, 0.2242], ["C", 0.1667, 0.6667, 0.2382], ["C", 0.3333, 0.0, 0.2382], ["C", 0.1667, 0.1667, 0.2382], ["C", 0.3333, 0.5, 0.2382], ["C", 0.5, 0.8333, 0.2382], ["C", 0.5, 0.3333, 0.2382], ["C", 0.6667, 0.6667, 0.2382], ["C", 0.8333, 0.0, 0.2382], ["C", 0.6667, 0.1667, 0.2382], ["C", 0.8333, 0.5, 0.2382], ["C", 0.0, 0.8333, 0.2382], ["C", 0.0, 0.3333, 0.2382], ["H", 0.1667, 0.6667, 0.262], ["H", 0.3333, 0.0, 0.262], ["H", 0.1667, 0.1667, 0.262], ["H", 0.3333, 0.5, 0.262], ["H", 0.5, 0.8333, 0.262], ["H", 0.5, 0.3333, 0.262], ["H", 0.6667, 0.6667, 0.262], ["H", 0.8333, 0.0, 0.262], ["H", 0.6667, 0.1667, 0.262], ["H", 0.8333, 0.5, 0.262], ["H", 0.0, 0.8333, 0.262], ["H", 0.0, 0.3333, 0.262], ["Ga", 0.7935, 0.707, 0.8717], ["O", 0.4025, 0.5547, 0.8153], ["Zr", 0.0306, 0.1833, 0.934], ["Zr", 0.6629, 0.1557, 0.675], ["O", 0.6325, 0.4184, 0.8112], ["O", 0.5689, 0.17, 0.7891], ["Ga", 0.1901, 0.6786, 0.6673], ["Ga", 0.573, 0.2345, 0.83], ["Ga", 0.4785, 0.4474, 0.8043], ["O", 0.0099, 0.4207, 0.7512], ["O", 0.7943, 0.4257, 0.9093], ["O", 0.5376, 0.0046, 0.9122], ["O", 0.3405, 0.6822, 0.6453], ["O", 0.6448, 0.9789, 0.6976], ["O", 0.8272, 0.6768, 0.647], ["O", 0.0139, 0.032, 0.9631], ["Zr", 0.142, 0.1239, 0.7991], ["O", 0.6268, 0.4763, 0.6948], ["O", 0.8311, 0.3328, 0.6952], ["O", 0.493, 0.4957, 0.9635], ["O", 0.1395, 0.8058, 0.6479], ["O", 0.6333, 0.3041, 0.6464], ["O", 0.1454, 0.3222, 0.6461], ["O", 0.4734, 0.2436, 0.9147], ["O", 0.3403, 0.826, 0.6926], ["O", 0.8435, 0.3298, 0.8033], ["Zr", 0.4313, 0.9466, 0.7952], ["O", 0.9198, 0.0709, 0.8164], ["Ga", 0.8308, 0.4991, 0.9462], ["O", 0.0219, 0.5073, 0.6456], ["O", 0.0139, 0.0017, 0.6476], ["Ga", 0.1048, 0.608, 0.7289], ["O", 0.3586, 0.2524, 0.7971], ["Zr", 0.9416, 0.0385, 0.8691], ["O", 0.1257, 0.013, 0.6995], ["Ga", 0.46, 0.7291, 0.833], ["Ga", 0.4926, 0.343, 0.9485], ["O", 0.5956, 0.8743, 0.8082], ["Ga", 0.4766, 0.3126, 0.6736], ["O", 0.6626, 0.3476, 0.9651], ["Ga", 0.5092, 0.2776, 0.7643], ["O", 0.296, 0.5922, 0.7557], ["O", 0.4524, 0.2593, 0.8587], ["Ga", 0.4998, 0.8188, 0.6731], ["O", 0.513, 0.018, 0.9653], ["Ga", 0.2747, 0.137, 0.875], ["O", 0.9921, 0.503, 0.9641], ["O", 0.1262, 0.3286, 0.8033], ["O", 0.8326, 0.1643, 0.9617], ["Ga", 0.6177, 0.3753, 0.8853], ["O", 0.6316, 0.5519, 0.8831], ["O", 0.9557, 0.8559, 0.892], ["Ga", 0.7967, 0.2883, 0.7646], ["Ga", 0.4567, 0.9376, 0.8752], ["Ga", 0.0796, 0.7843, 0.8893], ["O", 0.5014, 0.6662, 0.6972], ["Ga", 0.236, 0.1615, 0.7256], ["O", 0.3167, 0.2994, 0.6963], ["Ga", 0.1524, 0.5498, 0.9378], ["O", 0.3469, 0.1676, 0.9653], ["O", 0.7409, 0.3521, 0.8558], ["O", 0.7759, 0.8507, 0.8513], ["O", 0.4919, 0.9469, 0.7504], ["O", 0.098, 0.6381, 0.9064], ["Ga", 0.0046, 0.3584, 0.6724], ["Ga", 0.3727, 0.9683, 0.7209], ["Ga", 0.6642, 0.9586, 0.7375], ["O", 0.993, 0.9208, 0.7802], ["O", 0.25, 0.9637, 0.7976], ["Ga", 0.6467, 0.6453, 0.6727], ["O", 0.3055, 0.7369, 0.8114], ["Zr", 0.7828, 0.8594, 0.8019], ["O", 0.8413, 0.1964, 0.646], ["O", 0.1327, 0.1977, 0.7535], ["O", 0.4326, 0.7611, 0.8706], ["Zr", 0.4806, 0.6144, 0.7399], ["O", 0.7013, 0.3679, 0.7463], ["O", 0.0227, 0.6297, 0.7887], ["O", 0.3093, 0.6571, 0.9611], ["O", 0.0622, 0.386, 0.9138], ["O", 0.8376, 0.6578, 0.9621], ["O", 0.2057, 0.8688, 0.9614], ["O", 0.6381, 0.8006, 0.647], ["O", 0.8419, 0.0469, 0.91], ["Zr", 0.1736, 0.538, 0.7944], ["O", 0.5094, 0.491, 0.6467], ["Zr", 0.3714, 0.0199, 0.9366], ["O", 0.4957, 0.0358, 0.8399], ["Ga", 0.953, 0.2664, 0.8238], ["O", 0.6589, 0.7986, 0.7559], ["O", 0.1409, 0.1531, 0.9001], ["Ga", 0.7805, 0.4667, 0.7096], ["O", 0.7971, 0.6866, 0.8112], ["O", 0.6603, 0.8534, 0.9614], ["O", 0.1338, 0.0804, 0.8452], ["O", 0.9303, 0.2289, 0.864], ["O", 0.3597, 0.1164, 0.7443], ["Ga", 0.0124, 0.2526, 0.7357], ["Ga", 0.6867, 0.0032, 0.9372], ["O", 0.9576, 0.6391, 0.7083], ["Zr", 0.9757, 0.8218, 0.6812], ["O", 0.4913, 0.1479, 0.6945], ["Ga", 0.0965, 0.8218, 0.7763], ["O", 0.0222, 0.2217, 0.6962], ["O", 0.5024, 0.4584, 0.7604], ["O", 0.7975, 0.7864, 0.6964], ["O", 0.1611, 0.3396, 0.9641], ["O", 0.322, 0.1822, 0.6465], ["O", 0.1432, 0.5334, 0.6954], ["O", 0.1891, 0.8026, 0.7425], ["O", 0.5257, 0.9879, 0.6453], ["Ga", 0.1512, 0.1757, 0.6702], ["O", 0.0427, 0.4897, 0.8382], ["Zr", 0.8585, 0.5354, 0.8205], ["Zr", 0.9558, 0.4334, 0.8801], ["O", 0.936, 0.6443, 0.861], ["O", 0.2733, 0.9553, 0.8904], ["O", 0.8189, 0.1341, 0.7513]]}, "structure_after_r2scan": {"lattice_angstrom": [[9.228, 5.328, 0.0], [-9.228, 5.328, 0.0], [0.0, 0.0, 44.927]], "sites_fractional": [["Si", 0.0005, 0.4983, 0.609], ["Si", 0.1606, 0.8276, 0.6109], ["Si", 0.999, 0.9979, 0.6109], ["Si", 0.1626, 0.3306, 0.6096], ["Si", 0.3343, 0.6664, 0.6084], ["Si", 0.3297, 0.1662, 0.6104], ["Si", 0.4993, 0.4957, 0.6104], ["Si", 0.6611, 0.8261, 0.6104], ["Si", 0.5021, 0.9952, 0.6095], ["Si", 0.6588, 0.3265, 0.6105], ["Si", 0.8299, 0.6647, 0.6105], ["Si", 0.8338, 0.1694, 0.6098], ["C", 0.166, 0.666, 0.5955], ["C", 0.3314, 0.9969, 0.5983], ["C", 0.1635, 0.1642, 0.596], ["C", 0.3322, 0.4973, 0.5967], ["C", 0.4997, 0.8304, 0.5948], ["C", 0.4965, 0.3298, 0.5957], ["C", 0.6645, 0.6631, 0.5959], ["C", 0.8306, 0.9976, 0.598], ["C", 0.6653, 0.1648, 0.5957], ["C", 0.8299, 0.4964, 0.5976], ["C", 0.9975, 0.8311, 0.5965], ["C", 0.9992, 0.3326, 0.595], ["Si", 0.1666, 0.6669, 0.5538], ["Si", 0.3328, 0.9993, 0.5548], ["Si", 0.166, 0.1661, 0.5541], ["Si", 0.3333, 0.4993, 0.5542], ["Si", 0.5003, 0.8329, 0.5535], ["Si", 0.4993, 0.3327, 0.554], ["Si", 0.6662, 0.6659, 0.5541], ["Si", 0.8327, 0.9994, 0.5547], ["Si", 0.6665, 0.1665, 0.5539], ["Si", 0.8322, 0.4991, 0.5545], ["Si", 0.9996, 0.833, 0.5543], ["Si", 0.9998, 0.3331, 0.5536], ["C", 0.1667, 0.5, 0.54], ["C", 0.3333, 0.8333, 0.54], ["C", 0.1667, 1.0, 0.54], ["C", 0.3333, 0.3333, 0.54], ["C", 0.5, 0.6667, 0.54], ["C", 0.5, 0.1667, 0.54], ["C", 0.6667, 0.5, 0.54], ["C", 0.8333, 0.8333, 0.54], ["C", 0.6667, 1.0, 0.54], ["C", 0.8333, 0.3333, 0.54], ["C", 0.0, 0.6667, 0.54], ["C", 0.0, 0.1667, 0.54], ["Si", 0.1667, 0.5, 0.4979], ["Si", 0.3333, 0.8333, 0.4979], ["Si", 0.1667, 1.0, 0.4979], ["Si", 0.3333, 0.3333, 0.4979], ["Si", 0.5, 0.6667, 0.4979], ["Si", 0.5, 0.1667, 0.4979], ["Si", 0.6667, 0.5, 0.4979], ["Si", 0.8333, 0.8333, 0.4979], ["Si", 0.6667, 1.0, 0.4979], ["Si", 0.8333, 0.3333, 0.4979], ["Si", 0.0, 0.6667, 0.4979], ["Si", 0.0, 0.1667, 0.4979], ["C", 0.1667, 0.6667, 0.4838], ["C", 0.3333, 0.0, 0.4838], ["C", 0.1667, 0.1667, 0.4838], ["C", 0.3333, 0.5, 0.4838], ["C", 0.5, 0.8333, 0.4838], ["C", 0.5, 0.3333, 0.4838], ["C", 0.6667, 0.6667, 0.4838], ["C", 0.8333, 0.0, 0.4838], ["C", 0.6667, 0.1667, 0.4838], ["C", 0.8333, 0.5, 0.4838], ["C", 0.0, 0.8333, 0.4838], ["C", 0.0, 0.3333, 0.4838], ["Si", 0.1667, 0.6667, 0.4418], ["Si", 0.3333, 0.0, 0.4418], ["Si", 0.1667, 0.1667, 0.4418], ["Si", 0.3333, 0.5, 0.4418], ["Si", 0.5, 0.8333, 0.4418], ["Si", 0.5, 0.3333, 0.4418], ["Si", 0.6667, 0.6667, 0.4418], ["Si", 0.8333, 0.0, 0.4418], ["Si", 0.6667, 0.1667, 0.4418], ["Si", 0.8333, 0.5, 0.4418], ["Si", 0.0, 0.8333, 0.4418], ["Si", 0.0, 0.3333, 0.4418], ["C", 1.0, 0.5, 0.4279], ["C", 0.1667, 0.8333, 0.4279], ["C", 0.0, 0.0, 0.4279], ["C", 0.1667, 0.3333, 0.4279], ["C", 0.3333, 0.6667, 0.4279], ["C", 0.3333, 0.1667, 0.4279], ["C", 0.5, 0.5, 0.4279], ["C", 0.6667, 0.8333, 0.4279], ["C", 0.5, 1.0, 0.4279], ["C", 0.6667, 0.3333, 0.4279], ["C", 0.8333, 0.6667, 0.4279], ["C", 0.8333, 0.1667, 0.4279], ["Si", 1.0, 0.5, 0.3858], ["Si", 0.1667, 0.8333, 0.3858], ["Si", 0.0, 0.0, 0.3858], ["Si", 0.1667, 0.3333, 0.3858], ["Si", 0.3333, 0.6667, 0.3858], ["Si", 0.3333, 0.1667, 0.3858], ["Si", 0.5, 0.5, 0.3858], ["Si", 0.6667, 0.8333, 0.3858], ["Si", 0.5, 1.0, 0.3858], ["Si", 0.6667, 0.3333, 0.3858], ["Si", 0.8333, 0.6667, 0.3858], ["Si", 0.8333, 0.1667, 0.3858], ["C", 0.1667, 0.6667, 0.3718], ["C", 0.3333, 0.0, 0.3718], ["C", 0.1667, 0.1667, 0.3718], ["C", 0.3333, 0.5, 0.3718], ["C", 0.5, 0.8333, 0.3718], ["C", 0.5, 0.3333, 0.3718], ["C", 0.6667, 0.6667, 0.3718], ["C", 0.8333, 0.0, 0.3718], ["C", 0.6667, 0.1667, 0.3718], ["C", 0.8333, 0.5, 0.3718], ["C", 0.0, 0.8333, 0.3718], ["C", 0.0, 0.3333, 0.3718], ["H", 0.1667, 0.6667, 0.3479], ["H", 0.3333, 0.0, 0.3479], ["H", 0.1667, 0.1667, 0.3479], ["H", 0.3333, 0.5, 0.3479], ["H", 0.5, 0.8333, 0.3479], ["H", 0.5, 0.3333, 0.3479], ["H", 0.6667, 0.6667, 0.3479], ["H", 0.8333, 0.0, 0.3479], ["H", 0.6667, 0.1667, 0.3479], ["H", 0.8333, 0.5, 0.3479], ["H", 0.0, 0.8333, 0.3479], ["H", 0.0, 0.3333, 0.3479], ["Si", 0.0011, 0.5013, 0.0016], ["Si", 0.173, 0.8393, 0.9981], ["Si", 0.0026, 0.0042, 0.9994], ["Si", 0.1692, 0.3361, 0.0005], ["Si", 0.3308, 0.6659, 0.9981], ["Si", 0.3343, 0.1663, 0.0024], ["Si", 0.5001, 0.5033, 0.9998], ["Si", 0.6672, 0.8376, 0.9976], ["Si", 0.5032, 0.0023, 0.0021], ["Si", 0.6672, 0.3353, 0.0023], ["Si", 0.8358, 0.6687, 0.9984], ["Si", 0.8353, 0.1668, 0.9988], ["C", 0.1675, 0.6699, 0.0132], ["C", 0.3355, 0.0011, 0.015], ["C", 0.1689, 0.169, 0.0144], ["C", 0.3346, 0.5031, 0.0138], ["C", 0.4988, 0.8321, 0.0131], ["C", 0.5004, 0.3356, 0.0148], ["C", 0.6689, 0.6704, 0.0122], ["C", 0.8342, 0.0011, 0.0134], ["C", 0.6707, 0.1695, 0.0142], ["C", 0.8347, 0.5021, 0.0144], ["C", 0.0032, 0.8361, 0.0121], ["C", 0.0005, 0.3338, 0.0138], ["Si", 0.1671, 0.6678, 0.0556], ["Si", 0.333, 0.9995, 0.0565], ["Si", 0.1668, 0.1671, 0.0562], ["Si", 0.3337, 0.5009, 0.0558], ["Si", 0.4994, 0.8321, 0.0555], ["Si", 0.4998, 0.3339, 0.0565], ["Si", 0.6673, 0.6679, 0.0551], ["Si", 0.8332, 0.9999, 0.0555], ["Si", 0.668, 0.1671, 0.0563], ["Si", 0.8337, 0.5006, 0.0563], ["Si", 0.0005, 0.8336, 0.0551], ["Si", 0.9996, 0.3327, 0.056], ["C", 0.1667, 0.5, 0.0699], ["C", 0.3333, 0.8333, 0.0699], ["C", 0.1667, 1.0, 0.0699], ["C", 0.3333, 0.3333, 0.0699], ["C", 0.5, 0.6667, 0.0699], ["C", 0.5, 0.1667, 0.0699], ["C", 0.6667, 0.5, 0.0699], ["C", 0.8333, 0.8333, 0.0699], ["C", 0.6667, 1.0, 0.0699], ["C", 0.8333, 0.3333, 0.0699], ["C", 0.0, 0.6667, 0.0699], ["C", 0.0, 0.1667, 0.0699], ["Si", 0.1667, 0.5, 0.1121], ["Si", 0.3333, 0.8333, 0.1121], ["Si", 0.1667, 1.0, 0.1121], ["Si", 0.3333, 0.3333, 0.1121], ["Si", 0.5, 0.6667, 0.1121], ["Si", 0.5, 0.1667, 0.1121], ["Si", 0.6667, 0.5, 0.1121], ["Si", 0.8333, 0.8333, 0.1121], ["Si", 0.6667, 1.0, 0.1121], ["Si", 0.8333, 0.3333, 0.1121], ["Si", 0.0, 0.6667, 0.1121], ["Si", 0.0, 0.1667, 0.1121], ["C", 0.1667, 0.6667, 0.1261], ["C", 0.3333, 0.0, 0.1261], ["C", 0.1667, 0.1667, 0.1261], ["C", 0.3333, 0.5, 0.1261], ["C", 0.5, 0.8333, 0.1261], ["C", 0.5, 0.3333, 0.1261], ["C", 0.6667, 0.6667, 0.1261], ["C", 0.8333, 0.0, 0.1261], ["C", 0.6667, 0.1667, 0.1261], ["C", 0.8333, 0.5, 0.1261], ["C", 0.0, 0.8333, 0.1261], ["C", 0.0, 0.3333, 0.1261], ["Si", 0.1667, 0.6667, 0.1681], ["Si", 0.3333, 0.0, 0.1681], ["Si", 0.1667, 0.1667, 0.1681], ["Si", 0.3333, 0.5, 0.1681], ["Si", 0.5, 0.8333, 0.1681], ["Si", 0.5, 0.3333, 0.1681], ["Si", 0.6667, 0.6667, 0.1681], ["Si", 0.8333, 0.0, 0.1681], ["Si", 0.6667, 0.1667, 0.1681], ["Si", 0.8333, 0.5, 0.1681], ["Si", 0.0, 0.8333, 0.1681], ["Si", 0.0, 0.3333, 0.1681], ["C", 1.0, 0.5, 0.182], ["C", 0.1667, 0.8333, 0.182], ["C", 0.0, 0.0, 0.182], ["C", 0.1667, 0.3333, 0.182], ["C", 0.3333, 0.6667, 0.182], ["C", 0.3333, 0.1667, 0.182], ["C", 0.5, 0.5, 0.182], ["C", 0.6667, 0.8333, 0.182], ["C", 0.5, 1.0, 0.182], ["C", 0.6667, 0.3333, 0.182], ["C", 0.8333, 0.6667, 0.182], ["C", 0.8333, 0.1667, 0.182], ["Si", 1.0, 0.5, 0.2242], ["Si", 0.1667, 0.8333, 0.2242], ["Si", 0.0, 0.0, 0.2242], ["Si", 0.1667, 0.3333, 0.2242], ["Si", 0.3333, 0.6667, 0.2242], ["Si", 0.3333, 0.1667, 0.2242], ["Si", 0.5, 0.5, 0.2242], ["Si", 0.6667, 0.8333, 0.2242], ["Si", 0.5, 1.0, 0.2242], ["Si", 0.6667, 0.3333, 0.2242], ["Si", 0.8333, 0.6667, 0.2242], ["Si", 0.8333, 0.1667, 0.2242], ["C", 0.1667, 0.6667, 0.2382], ["C", 0.3333, 0.0, 0.2382], ["C", 0.1667, 0.1667, 0.2382], ["C", 0.3333, 0.5, 0.2382], ["C", 0.5, 0.8333, 0.2382], ["C", 0.5, 0.3333, 0.2382], ["C", 0.6667, 0.6667, 0.2382], ["C", 0.8333, 0.0, 0.2382], ["C", 0.6667, 0.1667, 0.2382], ["C", 0.8333, 0.5, 0.2382], ["C", 0.0, 0.8333, 0.2382], ["C", 0.0, 0.3333, 0.2382], ["H", 0.1667, 0.6667, 0.262], ["H", 0.3333, 0.0, 0.262], ["H", 0.1667, 0.1667, 0.262], ["H", 0.3333, 0.5, 0.262], ["H", 0.5, 0.8333, 0.262], ["H", 0.5, 0.3333, 0.262], ["H", 0.6667, 0.6667, 0.262], ["H", 0.8333, 0.0, 0.262], ["H", 0.6667, 0.1667, 0.262], ["H", 0.8333, 0.5, 0.262], ["H", 0.0, 0.8333, 0.262], ["H", 0.0, 0.3333, 0.262], ["Ga", 0.8055, 0.699, 0.8745], ["O", 0.4334, 0.5251, 0.8281], ["Zr", 0.0365, 0.1762, 0.9345], ["Zr", 0.6629, 0.1523, 0.6749], ["O", 0.647, 0.4, 0.8115], ["O", 0.5786, 0.1533, 0.7888], ["Ga", 0.1914, 0.6775, 0.6664], ["Ga", 0.5854, 0.2208, 0.8311], ["Ga", 0.5, 0.4406, 0.8052], ["O", 0.037, 0.4318, 0.7507], ["O", 0.8035, 0.4162, 0.9102], ["O", 0.5468, 0.0015, 0.9127], ["O", 0.3412, 0.681, 0.645], ["O", 0.6479, 0.9752, 0.697], ["O", 0.8249, 0.6747, 0.647], ["O", 0.0164, 0.027, 0.9636], ["Zr", 0.1496, 0.1317, 0.7996], ["O", 0.623, 0.4748, 0.6965], ["O", 0.832, 0.3311, 0.6948], ["O", 0.4922, 0.4917, 0.9634], ["O", 0.1368, 0.8028, 0.6479], ["O", 0.6311, 0.3014, 0.6469], ["O", 0.1452, 0.3201, 0.6462], ["O", 0.4776, 0.2378, 0.915], ["O", 0.3427, 0.8258, 0.6919], ["O", 0.8629, 0.3274, 0.8015], ["Zr", 0.4502, 0.9217, 0.7966], ["O", 0.926, 0.0663, 0.8171], ["Ga", 0.8345, 0.4962, 0.9465], ["O", 0.0225, 0.5059, 0.6453], ["O", 0.0135, 0.9997, 0.6477], ["Ga", 0.0924, 0.6023, 0.727], ["O", 0.3671, 0.2426, 0.7972], ["Zr", 0.9543, 0.0325, 0.8697], ["O", 0.1214, 0.0081, 0.6996], ["Ga", 0.4638, 0.7009, 0.8359], ["Ga", 0.4943, 0.3404, 0.9484], ["O", 0.6019, 0.8452, 0.8102], ["Ga", 0.4771, 0.3103, 0.6736], ["O", 0.6641, 0.3468, 0.9651], ["Ga", 0.5047, 0.2596, 0.7646], ["O", 0.3311, 0.5785, 0.7602], ["O", 0.4659, 0.246, 0.8592], ["Ga", 0.5002, 0.8155, 0.6726], ["O", 0.5154, 0.0163, 0.9657], ["Ga", 0.2861, 0.1329, 0.8757], ["O", 0.9951, 0.4993, 0.9642], ["O", 0.1365, 0.3258, 0.8044], ["O", 0.8364, 0.1609, 0.9616], ["Ga", 0.628, 0.3644, 0.8862], ["O", 0.6467, 0.5432, 0.887], ["O", 0.9702, 0.8501, 0.8936], ["Ga", 0.7624, 0.2464, 0.7679], ["Ga", 0.4669, 0.9301, 0.876], ["Ga", 0.0919, 0.7769, 0.8898], ["O", 0.5039, 0.6656, 0.6971], ["Ga", 0.2344, 0.1525, 0.7258], ["O", 0.3175, 0.2935, 0.6972], ["Ga", 0.1575, 0.5378, 0.9392], ["O", 0.3488, 0.165, 0.9651], ["O", 0.7523, 0.3405, 0.8567], ["O", 0.7965, 0.8411, 0.8517], ["O", 0.5013, 0.9365, 0.7505], ["O", 0.107, 0.6291, 0.9066], ["Ga", 0.005, 0.3564, 0.6716], ["Ga", 0.3769, 0.9586, 0.722], ["Ga", 0.6739, 0.9478, 0.736], ["O", 0.0162, 0.9215, 0.7832], ["O", 0.276, 0.9377, 0.7994], ["Ga", 0.6467, 0.6447, 0.6719], ["O", 0.3176, 0.709, 0.8117], ["Zr", 0.7954, 0.8483, 0.8026], ["O", 0.841, 0.1959, 0.646], ["O", 0.1329, 0.1932, 0.7536], ["O", 0.4357, 0.7517, 0.8721], ["Zr", 0.5017, 0.6042, 0.7392], ["O", 0.6956, 0.3453, 0.7461], ["O", 0.033, 0.6261, 0.7895], ["O", 0.313, 0.6553, 0.9617], ["O", 0.0701, 0.3783, 0.9142], ["O", 0.8413, 0.6551, 0.9622], ["O", 0.2082, 0.8669, 0.9617], ["O", 0.638, 0.7986, 0.6468], ["O", 0.85, 0.0385, 0.9103], ["Zr", 0.1706, 0.526, 0.7916], ["O", 0.51, 0.4883, 0.6469], ["Zr", 0.3753, 0.0151, 0.9372], ["O", 0.5191, 0.0256, 0.8401], ["Ga", 0.962, 0.2625, 0.8251], ["O", 0.675, 0.7951, 0.7557], ["O", 0.151, 0.1468, 0.9008], ["Ga", 0.7733, 0.4554, 0.7107], ["O", 0.8016, 0.6717, 0.8094], ["O", 0.6631, 0.8493, 0.9617], ["O", 0.1474, 0.0805, 0.8454], ["O", 0.9437, 0.2225, 0.8649], ["O", 0.3525, 0.1, 0.7451], ["Ga", 0.017, 0.2561, 0.7356], ["Ga", 0.6937, 0.9989, 0.9373], ["O", 0.9466, 0.6323, 0.7095], ["Zr", 0.9736, 0.8195, 0.6806], ["O", 0.4951, 0.1471, 0.6957], ["Ga", 0.1155, 0.8199, 0.7777], ["O", 0.024, 0.2218, 0.6962], ["O", 0.5203, 0.4509, 0.7622], ["O", 0.7964, 0.7846, 0.6964], ["O", 0.1627, 0.338, 0.9642], ["O", 0.3213, 0.1811, 0.6469], ["O", 0.1427, 0.5338, 0.6946], ["O", 0.1936, 0.7919, 0.7424], ["O", 0.5268, 0.9871, 0.6453], ["Ga", 0.152, 0.1741, 0.6701], ["O", 0.0458, 0.4797, 0.8385], ["Zr", 0.8696, 0.5259, 0.8208], ["Zr", 0.9656, 0.4273, 0.8812], ["O", 0.9441, 0.6374, 0.8613], ["O", 0.2845, 0.9487, 0.8902], ["O", 0.8232, 0.1285, 0.7506]]}, "definitions": "The barrier for holes is the channel's valence edge less the insulator's, and that for electrons is the insulator's conduction edge less the channel's. By our own rule, the glass's valence edge passes over one filled level for every 20 anions, which in oxides usually puts it 0.2 to 0.7 eV under the highest, and with nitrogen can put it further. Its conduction edge passes over up to as many empty levels that are spread over fewer than ten atoms.", "run_times": ["r²SCAN and HSE06 on the channel's crystal (8 atoms): 8 s on 16 vCPUs (Intel Xeon).", "melt, quench and vibrations of the glass with PET-MAD, 6 runs (114 atoms): 2,698 to 2,878 s each on 4 vCPUs (AMD EPYC).", "r²SCAN relaxation of the glass in the DFT code, 6 runs (114 atoms): 90 to 799 s each on 16 vCPUs (AMD EPYC, Intel Xeon).", "levels of the glass in the DFT code, once with HSE06 and twice with dielectric-dependent PBE0, 6 runs (114 atoms): 331 to 737 s each on 16 vCPUs (AMD EPYC, Intel Xeon).", "melt and quench of the insulator on the channel with PET-MAD, 10 runs (286 atoms): 660 to 1,537 s each on 16 vCPUs (AMD EPYC, Intel Xeon).", "r²SCAN relaxation of the stack in the DFT code, 10 runs (382 atoms): 188 to 759 s each on 16 vCPUs (AMD EPYC, Intel Xeon)."]}